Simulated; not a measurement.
{"formula": "HgSiPH", "space_group": "P3m1", "property": "spin–orbit splittings at the band edges", "method": {"name": "r²SCAN with spin–orbit coupling", "program": "dft", "known_error": "In our tests on 11 semiconductors with no atom heavier than tellurium, r²SCAN's split-off energies were typically 5% under the measured ones (in Carrier and Wei, arXiv:cond-mat/0403409), while its gaps are usually too narrow, and its spin splittings have had only one test against measurement (Sakano et al., arXiv:1205.3005)."}, "notes": ["The bands, and so the gap, were made self-consistent with spin–orbit coupling, with no atom moved.", "The remaining notes are on the crystal's structure and ground state.", "The gap in r²SCAN+rVV10 is typically 20 to 30% too narrow, by our tests."], "caution": "The crystal's structure or ground state is in some doubt; see the notes after the results.", "values": {"r²SCAN_gap_without_the_coupling_eV": 1.3, "r²SCAN_gap_with_the_coupling_eV": 1.23, "valence_top_at": "K", "conduction_bottom_at": "M", "valence_spin_splitting_meV": 0, "conduction_spin_splitting_meV": 0, "conduction_spin_splitting_coefficient_α_eV_Å": 0.1}, "structure": {"cell": {"a": 3.49, "c": 7.856}, "sites": [["Hg", "1a", 0, 0, 0], ["Si", "1b", "1/3", "2/3", 0.4833], ["P", "1c", "2/3", "1/3", 0.609], ["H", "1b", "1/3", "2/3", 0.2934]], "relaxed_in": "r²SCAN+rVV10", "starting_structure": "a calculated one from the Alexandria database"}, "ground_state": {"method": "r²SCAN+rVV10", "program": "dft", "energy_above_hull_meV_per_atom": 61, "magnetic_order": "none"}, "notes_on_the_results": {"notes": ["Without the coupling, neither edge is a threefold level that lies clear of the other bands, so no split-off energy is given.", "Spins at the valence edge: the band's two branches lie within 1 meV of each other. The edge is a valley away from the k-points at which time reversal makes them meet, so it has no linear coefficient. Of such points the band comes nearest to the edge at L, 192 meV lower, near which its branches part by 2αk, with α of 0.08 eV Å roughly along [1 2 0] and next to nothing across it.", "Spins at the conduction edge: the band's two branches lie within 1 meV of each other. Near M they part by 2αk, with a linear coefficient α of 0.10 eV Å roughly along [3 2 −1] and next to nothing across it. The spins keep mostly to one axis, along [0 1 0]. Their component along it makes up 99% of their squared length, with each direction of k weighted by its splitting squared. The points that are equivalent to it, or nearly, have other axes, and over them all the share is 50%. Rashba's pattern makes up 47% of the spins' squared length, with the same weights.", "The remaining notes are on the crystal's structure and ground state.", "The crystal's relaxation moved far from the starting structure.", "The crystal's relaxation began in space group Cm with 4 atoms in the primitive cell, and ended within 0.03 Å of the higher symmetry of space group P3m1."]}, "run_times": {"this_property": ["r²SCAN single point, 2 runs (4 atoms): 8 s (120 k-points) and 20 s (432 k-points) on 4 vCPUs (Intel Xeon).", "r²SCAN single point with band energies, 2 runs (4 atoms, 120 k-points): 12 s (bands at 77 k-points) and 20 s (bands at 220 k-points) on 4 vCPUs (Intel Xeon).", "r²SCAN+SOC single point with band energies (4 atoms, 120 k-points, with a search for the band edges over many further k-points): 14 s on 16 vCPUs (Intel Xeon).", "Together these used 7.7 vCPU-minutes."]}}